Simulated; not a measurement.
{"material": "amorphous Ge₄₉Se₅₁", "nominal_atomic_percent": {"Ge": 49.0, "Se": 51.0}, "how_its_cells_were_made": "A learned potential (a NEP) cooled 6 melts of about 100 atoms (starting temperature 1200 K) at 0.7 K/ps, under 0.3 GPa, and another, PET-MAD, annealed them. VASP, in r²SCAN+rVV10 without spin, then relaxed each glass's atoms and volume at 0 K. The melts were cooled under a load, which was chosen to bring six trial glasses near their measured densities. So fast a quench leaves more disorder than a real glass has, and the composition may really crystallise or unmix.", "cell": "Number 2 of 6. One cell's values scatter about the glass's.", "atoms_in_the_cell": {"Ge": 49, "Se": 51}, "structure": {"method": "A learned potential's quench, last relaxed in r²SCAN+rVV10 by our DFT code.", "cubic_cell_side_angstrom": 13.836, "positions_angstrom": {"Ge": [[12.64, 2.79, 5.71], [10.07, 10.78, 10.48], [11.55, 8.27, 13.19], [12.32, 11.02, 7.74], [0.69, 11.04, 4.84], [6.86, 12.76, 11.09], [3.79, 1.84, 7.16], [9.26, 7.44, 9.14], [11.5, 8.35, 5.55], [10.51, 3.21, 9.64], [6.49, 9.12, 3.6], [0.07, 12.68, 10.69], [10.56, 2.59, 13.57], [12.64, 13.6, 4.16], [5.06, 11.43, 7.22], [11.83, 12.06, 0.11], [6.14, 13.05, 2.64], [8.74, 10.71, 0.09], [12.77, 4.2, 11.53], [0.98, 5.56, 7.17], [3.0, 1.13, 11.4], [2.18, 3.51, 8.25], [8.27, 5.81, 7.51], [2.28, 3.21, 4.56], [1.15, 6.96, 13.09], [5.76, 0.09, 13.3], [4.04, 9.24, 4.06], [5.34, 7.82, 7.01], [5.31, 3.67, 10.7], [9.23, 0.17, 5.06], [0.92, 0.53, 0.19], [1.01, 10.49, 0.09], [5.42, 2.62, 3.37], [10.18, 3.92, 5.45], [4.33, 6.37, 0.56], [1.38, 8.19, 7.27], [4.79, 0.07, 9.99], [5.85, 10.36, 0.25], [7.48, 7.21, 2.17], [10.97, 5.95, 0.61], [2.85, 0.07, 3.49], [0.79, 2.45, 11.26], [6.93, 8.1, 13.69], [10.55, 1.76, 2.26], [6.78, 9.23, 10.16], [3.88, 8.77, 0.52], [11.46, 7.38, 7.86], [9.86, 7.55, 3.68], [7.95, 4.33, 11.74]], "Se": [[12.5, 5.22, 7.95], [4.47, 9.34, 8.61], [12.78, 2.15, 3.21], [13.73, 6.43, 11.18], [5.29, 0.33, 4.6], [5.73, 2.06, 8.83], [5.53, 5.72, 2.49], [0.39, 2.0, 8.92], [2.38, 8.89, 2.44], [0.83, 5.06, 4.7], [11.39, 5.8, 2.98], [4.59, 2.31, 12.91], [3.02, 4.53, 10.26], [0.1, 8.49, 5.12], [10.41, 13.22, 2.87], [3.37, 12.81, 8.43], [4.43, 3.76, 5.49], [2.31, 5.15, 0.26], [9.92, 5.56, 10.62], [4.23, 12.8, 1.2], [2.63, 8.66, 12.3], [2.97, 2.46, 2.4], [5.36, 10.8, 11.68], [12.95, 0.71, 12.13], [0.51, 11.96, 7.13], [8.95, 4.47, 0.36], [8.57, 5.8, 5.08], [10.81, 10.62, 5.97], [3.32, 11.17, 5.25], [11.34, 0.7, 6.3], [10.91, 9.89, 1.25], [3.62, 7.32, 5.45], [9.62, 12.41, 12.34], [8.82, 3.45, 7.56], [8.75, 8.71, 12.3], [0.17, 12.54, 1.69], [13.63, 8.12, 0.86], [1.46, 1.2, 5.54], [8.85, 2.46, 3.93], [11.42, 12.55, 9.3], [7.57, 11.27, 3.34], [13.08, 10.75, 12.13], [12.63, 4.16, 0.2], [8.75, 2.09, 11.12], [5.86, 6.36, 12.48], [2.34, 12.9, 12.48], [5.92, 5.77, 8.05], [7.92, 11.18, 9.12], [13.01, 8.95, 8.87], [7.39, 0.67, 1.22], [7.17, 8.9, 5.95]]}}, "density": {"method": "The volume that VASP's r²SCAN+rVV10 gave after the learned potential's quench.", "known_error": "It was about 4% under the measured density in 32 chalcogenide glasses and films.", "g_per_cm3": 4.76}, "thermal_conductivity": {"method": "Calculated by the harmonic theory of Allen and Feldman, in r²SCAN+rVV10 without spin, by our plane-wave PAW DFT code. That relaxed the cell's atoms again at its volume, to 0.003 eV/Å, and found its force constants by perturbation theory, at 300 eV and Γ. They were interpolated to 4×4×4 wavevectors. The long-ranged forces of the Born charges are left out in this cell, where the filled and empty levels at that k-point, which may be a defect's, lie within 0.5 eV, and the levels there are smeared by 0.05 eV. A mode's diffusivity sums its couplings to the others by the heat flux, and we gave that sum's delta function a Gaussian's standard deviation of 0.41 meV, which is four spacings of the lower half of the modes. The modes have Bose–Einstein statistics, and the structure is frozen at every temperature. Anharmonicity, the long free paths of sound waves, any electrons' heat and a film's interfaces are left out.", "known_error": "It usually reads low, and it failed its check on changes. For about 35 chalcogenide glasses and films at room temperature, it gave a median of about 0.75 of the measured value, and 0.6 to 1.15 for eight in ten. Most bulk selenides read about 0.7, as did Ge₂Sb₂Te₅, the best-measured film, while one laboratory's films and two Te-rich glasses mostly read high. It followed the changes among bulk Ge–Ga–Se glasses, but among like tellurides it did worse than assuming none. Other temperatures are unchecked, and many such glasses soften or crystallise below 600 K.", "at_300_k_w_per_m_k": 0.192, "along_x_y_and_z_at_300_k_w_per_m_k": [0.205, 0.177, 0.193], "by_temperature_w_per_m_k": {"100 K": 0.171, "150 K": 0.183, "200 K": 0.188, "250 K": 0.19, "300 K": 0.192, "400 K": 0.193, "500 K": 0.194, "600 K": 0.194}}, "run_times": ["r²SCAN+rVV10 relaxation, perturbation theory and Allen–Feldman sums in our DFT code (100 atoms): 975 s on 16 vCPUs (AMD EPYC)."]}